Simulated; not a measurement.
{"formula": "AgF", "space_group": "Fm-3m", "property": "the optical frequencies, with the atoms that move in each", "method": {"name": "lattice dynamics at Γ, starting from the crystal as relaxed in revPBE", "program": "our DFT code", "run_in": "revPBE", "as_run": ["Our DFT code calculated the vibrations at Γ by perturbation theory in revPBE, for the relaxed crystal."], "in_general": "The harmonic frequencies at the zone centre of the primitive cell are calculated in the ground state's own method and magnetic order, for a metal or an insulator. They leave out the longitudinal shift, anharmonicity and the rest of the zone, so they can't show that a crystal is stable. Against 15 or more crystals' measurements, r²SCAN's and HSE06's highest frequency was typically 2 or 3% off, more if soft. Our DFT code gives the force constants, or VASP the forces on displaced atoms, from which our own scripts take them. The scripts impose the crystal's symmetry and the acoustic sum rule, and find the modes."}, "notes": ["Our DFT code calculated the vibrations at Γ by perturbation theory in revPBE, for the relaxed crystal."], "structure": {"cell": {"a": 5.126}, "sites": [["Ag", "4a", 0, 0, 0], ["F", "4b", 0.5, 0.5, 0.5]], "relaxed_in": "revPBE", "starting_structure": "a measured one from the Crystallography Open Database"}, "values": {"lowest_optical_vibration_at_Γ_in_cm⁻¹": 133, "highest_vibration_at_Γ_without_the_longitudinal_shift_in_cm⁻¹": 133}, "notes_on_the_results": {"notes": ["Optical vibrations at Γ in cm⁻¹: 133 (×3). Its kinetic energy is 85% F and 15% Ag.", "Each element's frequency in cm⁻¹, if one of its atoms moved in every primitive cell, all in step, with the other atoms held, as a root mean square over sites and directions: Ag 52 and F 123. That leaves out the forces between an atom and its own copies, the nearest 3.6 Å away, so an atom that moved alone could be far faster. The root mean square of all the frequencies at Γ, with the three acoustic ones as zero, is 94 cm⁻¹."]}, "run_times": {"this_calculation": ["Our DFT code, revPBE DFPT Γ-point phonons with their ground state (2 atoms, 18×18×18 k-mesh): 41 s on 4 vCPUs (Intel Xeon)."]}}